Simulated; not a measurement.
{"formula": "Ba6S2I3Br", "space_group": "C2/m", "property": "electric field gradients and quadrupole couplings", "method": {"name": "r²SCAN+rVV10", "program": "dft", "known_error": "In our tests on 74 crystals, 83 quadrupole couplings of various elements lay typically 10% from the measured ones, and within 25% four times in five, though small ones can be far off."}, "notes": ["The gradients are for atoms at rest. Vzz is the tensor's principal value of largest size. A coupling is the size of eQVzz/h, for the isotope's tabulated quadrupole moment Q (Stone, IAEA, INDC(NDS)-0833, 2021). A site's number counts its element's sites in the structure's order.", "Spin–orbit coupling is left out, which can move the gradients at and beside I. In our tests it moved some heavy elements' by next to nothing, and Bi's in Bi₂Se₃ by over half.", "At Ba1, Ba2, S, I1 and I2, a coarser mesh of k-points may change the gradient by up to a quarter, or by 0.04 × 10²¹ V/m² where it is small."], "caution": "Some of these results are doubtful; see the notes after them.", "structure": {"cell": {"a": 8.012, "b": 13.921, "c": 8.414, "beta": 108.68}, "sites": [["Ba", "4i", 0.2221, 0, 0.2085], ["Ba", "8j", 0.2452, 0.3266, 0.2136], ["S", "4g", 0, 0.1676, 0], ["I", "2c", 0, 0, 0.5], ["I", "4h", 0, 0.3391, 0.5], ["Br", "2b", 0, 0.5, 0]], "relaxed_in": "r²SCAN+rVV10", "starting_structure": "a calculated one from the Alexandria database"}, "values": {"sites": {"Ba1": {"Vzz_1e21_V_per_m2": 4.54, "asymmetry": 0.39, "isotope": "137Ba", "quadrupole_coupling_size_MHz": 25.9, "highest_NQR_line_MHz": 13.3}, "Ba2": {"Vzz_1e21_V_per_m2": 4.74, "asymmetry": 0.28, "isotope": "137Ba", "quadrupole_coupling_size_MHz": 27.0, "highest_NQR_line_MHz": 13.7}, "S": {"Vzz_1e21_V_per_m2": 0.26, "asymmetry": 0.26, "isotope": "33S", "quadrupole_coupling_size_MHz": 0.437, "highest_NQR_line_MHz": 0.221}, "I1": {"Vzz_1e21_V_per_m2": 2.89, "asymmetry": 0.76, "isotope": "127I", "quadrupole_coupling_size_MHz": 48.0, "highest_NQR_line_MHz": 13.2}, "I2": {"Vzz_1e21_V_per_m2": 3.13, "asymmetry": 0.3, "isotope": "127I", "quadrupole_coupling_size_MHz": 52.1, "highest_NQR_line_MHz": 15.4}, "Br": {"Vzz_1e21_V_per_m2": -0.46, "asymmetry": 0.61, "Vzz_axis": "at 49° to its shortest bond (to Ba)", "isotope": "79Br", "quadrupole_coupling_size_MHz": 3.47, "highest_NQR_line_MHz": 1.84}}}, "ground_state": {"method": "r²SCAN+rVV10", "program": "dft", "energy_above_hull_meV_per_atom": 25, "magnetic_order": "none"}, "notes_on_the_results": {"notes": ["At Br, a coarser mesh of k-points changes the gradient by 17%.", "By Löwdin's projections, Br's p orbital along the axis of Vzz holds 1.77 electrons, and the two across it 1.75 each on average. These counts move charge from anions to cations, so they compare only between sites with like neighbours, and to about 0.03 electron. In our tests an imbalance of under 0.2 electron followed the gradient poorly."]}, "run_times": {"this_property": ["r²SCAN+rVV10 single point with electric field gradients, 2 runs (12 atoms): 19 s (6×6×6 k-mesh) and 70 s (8×8×8 k-mesh) on 16 vCPUs (Intel Xeon).", "r²SCAN+rVV10 single point (12 atoms, 192 k-points): 53 s on 16 vCPUs (AMD EPYC).", "Together these used 38 vCPU-minutes."]}}